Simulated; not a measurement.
{"material": "amorphous Hf₁O₁.₇₁N₀.₁₉ on GaSb", "family": "amorphous insulators on silicon, germanium and other cubic channels", "design": {"channel": "GaSb", "host": "Hf", "guest": "Hf", "share": 0.3, "nitrogen": 0.1}, "what": "one periodic stack of amorphous Hf₁O₁.₇₁N₀.₁₉ and GaSb(001), with two interfaces", "formula": "Ga48Hf53N12O100Sb40", "method": "A stack is periodic, with two abrupt interfaces on GaSb(001), and has no native oxide, interlayer, hydrogen or fixed charge. Both of the channel's faces end in Ga. The insulator has just enough extra anions to take the electrons of the faces' cut bonds. The insulator was melted and quenched between the faces by the learned potential PET-MAD, with every mass set to 25 u, under restraints that keep the channel whole, its back bonds free of anions, the anions apart and the film unpolarised. Then r²SCAN relaxed it for up to about eight steps at one k-point, with the channel's inner planes held, and lined up the two sides by the potentials at their atoms. The insulator's edges are medians over 6 cells of the glass alone, which PET-MAD quenched and r²SCAN relaxed. They are from PBE0 with 1/ε∞ of exact exchange, in one snapshot of PET-MAD's zero-point and 300 K vibrations. The channel's edges are HSE06's at r²SCAN's lattice, with the valence edge raised as spin–orbit coupling raises r²SCAN's. The code is our DFT code, but for the channel's lattice and spin–orbit shift and the glass's ε∞, which are VASP's.", "check_against_measurements": {"summary": "This method failed its check, against internal photoemission from one group on 12 channels and photoemission from seven groups on silicon. Between channels, a change in the insulator's conduction edge over the channel's valence edge was 0.68 eV off (root mean square), where 0.5 was allowed and predicting no change gives 0.70. A change of insulator was 0.69 eV off for electrons, against 0.64, and 0.87 for holes, against 0.92. Without silica, both were about twice as far off as predicting no change. Against internal photoemission, the conduction edges of insulators other than silica lay 0.5 eV too low on silicon, on average, and 0.5 eV too high on germanium. Barriers for holes were 0.7 eV too high on average, and Al₂O₃'s and HfO₂'s on silicon 0.9 to 2.3 eV too high. Nine of the alloy channels weren't compared, SiGe among them. The channel's gap, which the barrier for electrons subtracts, is unchecked, as are the density, the permittivity and the bonds.", "properties": {}}, "caveats": ["The potential feels no long-range field, and it sets where the ions near the interface end up, and so the interface's dipole. Melting eight pairs again in r²SCAN moved their mean barriers by up to 0.7 eV, and the standard errors leave that out.", "A stack has a gap if r²SCAN gives it over 0.3 eV at its one k-point. The others are averaged in, and the mean is unsound if they are the majority.", "By our own rule, a cell is partly crystallised if its cations' strongest Bragg peak is over half a perfect crystal's. Glassy ones have 0.15 to 0.4 of it, and some lie between.", "The hybrid's gaps of these glasses can miss those of real films by about 2 eV either way. Silica's is 9.9 eV against a measured 8.9 (Afanas'ev and Stesmans, 2000)."], "this_stack": {"electron_barrier_ev": 2.19, "hole_barrier_ev": 2.587, "r2scan_gap_at_one_k_point_ev": 1.038}, "mean_of_all_stacks": {"electron_barrier_ev": 2.028, "hole_barrier_ev": 2.752, "percent_with_a_gap": 90.0}, "partly_crystallised": false, "strongest_bragg_peak_of_the_cations": 0.199, "mean_atom_of_the_channel_faces": {"bonds_to_insulator_anions": 2.0, "bonds_to_insulator_cations": 0.0, "bonds_along_the_face": 0.0, "share_with_under_four_bonds": 0.062}, "largest_force_left_ev_angstrom": 0.105, "quench_ps": 13.8, "structure_from_learned_potential": {"lattice_angstrom": [[12.272, 0.0, 0.0], [0.0, 12.272, 0.0], [0.0, 0.0, 32.042]], "sites_fractional": [["Ga", 0.9933, 0.9456, 0.4771], ["Ga", 0.2675, 0.2694, 0.485], ["Ga", 0.9639, 0.4755, 0.4907], ["Ga", 0.3047, 0.7581, 0.4929], ["Ga", 0.4813, 0.986, 0.4642], ["Ga", 0.7763, 0.263, 0.4771], ["Ga", 0.4695, 0.4608, 0.4845], ["Ga", 0.7937, 0.7409, 0.4836], ["Sb", 0.1188, 0.3772, 0.4403], ["Sb", 0.367, 0.1363, 0.4277], ["Sb", 0.1453, 0.8589, 0.4298], ["Sb", 0.379, 0.6185, 0.4366], ["Sb", 0.6242, 0.3705, 0.4342], ["Sb", 0.8828, 0.1107, 0.4342], ["Sb", 0.6413, 0.864, 0.4345], ["Sb", 0.8856, 0.6127, 0.4294], ["Ga", 0.0031, 0.2483, 0.3865], ["Ga", 0.2445, 0.001, 0.3825], ["Ga", 0.0049, 0.752, 0.3831], ["Ga", 0.2429, 0.4988, 0.387], ["Ga", 0.5016, 0.2508, 0.3825], ["Ga", 0.7494, 0.9984, 0.3841], ["Ga", 0.5048, 0.748, 0.3858], ["Ga", 0.7468, 0.4997, 0.3839], ["Sb", 0.125, 0.125, 0.3351], ["Sb", 0.375, 0.375, 0.3351], ["Sb", 0.125, 0.625, 0.3351], ["Sb", 0.375, 0.875, 0.3351], ["Sb", 0.625, 0.125, 0.3351], ["Sb", 0.875, 0.375, 0.3351], ["Sb", 0.625, 0.625, 0.3351], ["Sb", 0.875, 0.875, 0.3351], ["Ga", 0.0, 0.0, 0.2873], ["Ga", 0.25, 0.25, 0.2873], ["Ga", 0.0, 0.5, 0.2873], ["Ga", 0.25, 0.75, 0.2873], ["Ga", 0.5, 0.0, 0.2873], ["Ga", 0.75, 0.25, 0.2873], ["Ga", 0.5, 0.5, 0.2873], ["Ga", 0.75, 0.75, 0.2873], ["Sb", 0.125, 0.375, 0.2394], ["Sb", 0.375, 0.125, 0.2394], ["Sb", 0.125, 0.875, 0.2394], ["Sb", 0.375, 0.625, 0.2394], ["Sb", 0.625, 0.375, 0.2394], ["Sb", 0.875, 0.125, 0.2394], ["Sb", 0.625, 0.875, 0.2394], ["Sb", 0.875, 0.625, 0.2394], ["Ga", 0.0, 0.25, 0.1915], ["Ga", 0.25, 0.0, 0.1915], ["Ga", 0.0, 0.75, 0.1915], ["Ga", 0.25, 0.5, 0.1915], ["Ga", 0.5, 0.25, 0.1915], ["Ga", 0.75, 0.0, 0.1915], ["Ga", 0.5, 0.75, 0.1915], ["Ga", 0.75, 0.5, 0.1915], ["Sb", 0.125, 0.125, 0.1436], ["Sb", 0.375, 0.375, 0.1436], ["Sb", 0.125, 0.625, 0.1436], ["Sb", 0.375, 0.875, 0.1436], ["Sb", 0.625, 0.125, 0.1436], ["Sb", 0.875, 0.375, 0.1436], ["Sb", 0.625, 0.625, 0.1436], ["Sb", 0.875, 0.875, 0.1436], ["Ga", 0.0077, 0.9919, 0.0939], ["Ga", 0.2512, 0.2496, 0.0966], ["Ga", 0.9888, 0.5053, 0.0957], ["Ga", 0.2464, 0.7569, 0.0949], ["Ga", 0.4918, 0.0051, 0.0962], ["Ga", 0.7567, 0.2479, 0.095], ["Ga", 0.5037, 0.4919, 0.0953], ["Ga", 0.7447, 0.7556, 0.0945], ["Sb", 0.1133, 0.367, 0.0528], ["Sb", 0.363, 0.1195, 0.0465], ["Sb", 0.1315, 0.8756, 0.0391], ["Sb", 0.368, 0.6212, 0.0514], ["Sb", 0.6257, 0.3599, 0.0461], ["Sb", 0.8816, 0.1139, 0.0458], ["Sb", 0.6082, 0.8783, 0.0477], ["Sb", 0.8806, 0.6414, 0.0452], ["Ga", 0.0346, 0.2152, 0.0006], ["Ga", 0.2456, 0.0128, 0.9851], ["Ga", 0.0209, 0.7393, 0.9877], ["Ga", 0.204, 0.5263, 0.0125], ["Ga", 0.4942, 0.2241, 0.9969], ["Ga", 0.7715, 0.9597, 0.0052], ["Ga", 0.5035, 0.7261, 0.0027], ["Ga", 0.7081, 0.5424, 0.0158], ["O", 0.3445, 0.2915, 0.8016], ["O", 0.4998, 0.5062, 0.5413], ["Hf", 0.742, 0.1049, 0.6548], ["O", 0.5333, 0.2568, 0.6827], ["Hf", 0.4507, 0.0487, 0.9067], ["Hf", 0.1068, 0.3507, 0.6069], ["O", 0.2908, 0.9835, 0.5699], ["Hf", 0.6315, 0.8789, 0.857], ["Hf", 0.281, 0.0479, 0.707], ["O", 0.8144, 0.6164, 0.6864], ["O", 0.3766, 0.7528, 0.5487], ["O", 0.1478, 0.1327, 0.97], ["N", 0.3164, 0.9599, 0.9373], ["O", 0.6066, 0.478, 0.6707], ["Hf", 0.4285, 0.5848, 0.8577], ["Hf", 0.8683, 0.602, 0.8556], ["Hf", 0.6025, 0.6745, 0.7934], ["O", 0.7878, 0.2295, 0.9088], ["O", 0.6096, 0.0386, 0.8829], ["O", 0.1103, 0.096, 0.6957], ["N", 0.4682, 0.7388, 0.7641], ["Hf", 0.4236, 0.914, 0.5545], ["Hf", 0.0828, 0.4917, 0.7726], ["Hf", 0.0382, 0.7211, 0.5456], ["Hf", 0.4857, 0.5319, 0.7249], ["Hf", 0.8625, 0.8072, 0.7037], ["Hf", 0.9022, 0.9329, 0.5722], ["Hf", 0.6486, 0.557, 0.5592], ["Hf", 0.0995, 0.8373, 0.6522], ["O", 0.9329, 0.5142, 0.8014], ["Hf", 0.2449, 0.367, 0.8464], ["Hf", 0.1406, 0.2213, 0.9149], ["O", 0.6398, 0.6468, 0.6071], ["O", 0.9343, 0.0463, 0.8034], ["O", 0.3917, 0.4319, 0.689], ["Hf", 0.7869, 0.3861, 0.8142], ["O", 0.0167, 0.8816, 0.7668], ["Hf", 0.4912, 0.3685, 0.8093], ["O", 0.1106, 0.8961, 0.8525], ["O", 0.279, 0.5173, 0.8857], ["O", 0.9802, 0.9285, 0.6846], ["O", 0.6164, 0.0245, 0.6843], ["O", 0.0205, 0.0016, 0.5321], ["O", 0.9794, 0.3754, 0.5714], ["O", 0.3378, 0.553, 0.6104], ["Hf", 0.5464, 0.0196, 0.7477], ["O", 0.102, 0.3841, 0.8888], ["Hf", 0.3087, 0.715, 0.6053], ["Hf", 0.2792, 0.6472, 0.785], ["O", 0.8598, 0.7222, 0.7576], ["Hf", 0.649, 0.0769, 0.5538], ["Hf", 0.9719, 0.036, 0.7388], ["O", 0.4597, 0.3563, 0.9761], ["O", 0.4312, 0.9274, 0.7104], ["Hf", 0.0615, 0.769, 0.8839], ["O", 0.8084, 0.8209, 0.9885], ["O", 0.8267, 0.9381, 0.7436], ["Hf", 0.76, 0.0742, 0.8962], ["O", 0.548, 0.9421, 0.8024], ["N", 0.8001, 0.9313, 0.8655], ["O", 0.104, 0.5037, 0.6392], ["Hf", 0.3856, 0.4168, 0.9296], ["O", 0.1985, 0.7118, 0.9146], ["Hf", 0.8195, 0.8329, 0.9267], ["O", 0.123, 0.6464, 0.7714], ["O", 0.7163, 0.8012, 0.6786], ["O", 0.2563, 0.4739, 0.9623], ["Hf", 0.3397, 0.8099, 0.9105], ["O", 0.1494, 0.7547, 0.5973], ["O", 0.9908, 0.577, 0.5315], ["O", 0.7071, 0.413, 0.5848], ["Hf", 0.4083, 0.8414, 0.8111], ["O", 0.4191, 0.3997, 0.8642], ["O", 0.7754, 0.6676, 0.9039], ["O", 0.0645, 0.9723, 0.6108], ["O", 0.1133, 0.1793, 0.6037], ["O", 0.4642, 0.3258, 0.6085], ["O", 0.6425, 0.3229, 0.8217], ["N", 0.477, 0.537, 0.7991], ["N", 0.787, 0.38, 0.7493], ["Hf", 0.653, 0.6538, 0.6685], ["Hf", 0.157, 0.068, 0.5606], ["O", 0.5265, 0.3804, 0.7482], ["Hf", 0.8367, 0.3112, 0.5707], ["O", 0.3742, 0.3604, 0.5104], ["O", 0.4556, 0.8924, 0.8758], ["O", 0.6502, 0.5981, 0.7376], ["Hf", 0.6079, 0.6712, 0.918], ["O", 0.8834, 0.1268, 0.6918], ["Hf", 0.3089, 0.1272, 0.8105], ["O", 0.3049, 0.9653, 0.8219], ["O", 0.5204, 0.0348, 0.5184], ["O", 0.9194, 0.8218, 0.5083], ["O", 0.4033, 0.1372, 0.861], ["O", 0.1659, 0.7506, 0.5125], ["O", 0.8553, 0.3726, 0.5063], ["O", 0.636, 0.1462, 0.7594], ["Hf", 0.1469, 0.5444, 0.9195], ["O", 0.9012, 0.2801, 0.8312], ["O", 0.009, 0.2888, 0.9503], ["O", 0.5492, 0.9763, 0.5921], ["O", 0.9648, 0.4938, 0.7219], ["O", 0.9985, 0.7201, 0.6743], ["N", 0.9833, 0.8031, 0.9361], ["O", 0.7868, 0.0004, 0.9485], ["O", 0.1868, 0.1992, 0.8502], ["Hf", 0.8183, 0.5631, 0.7492], ["O", 0.9794, 0.2121, 0.751], ["O", 0.2717, 0.8151, 0.7659], ["N", 0.1544, 0.0809, 0.7768], ["N", 0.5574, 0.703, 0.8564], ["O", 0.0974, 0.602, 0.9792], ["Hf", 0.6476, 0.2854, 0.7312], ["N", 0.3989, 0.8329, 0.6325], ["O", 0.2092, 0.1698, 0.5202], ["O", 0.4994, 0.5418, 0.9142], ["O", 0.7213, 0.6498, 0.5198], ["O", 0.2063, 0.3925, 0.5613], ["O", 0.1658, 0.4289, 0.7203], ["Hf", 0.6173, 0.3427, 0.6368], ["Hf", 0.9999, 0.1026, 0.6441], ["Hf", 0.2544, 0.5116, 0.6731], ["O", 0.8792, 0.4234, 0.6492], ["O", 0.2813, 0.2219, 0.7139], ["O", 0.0199, 0.5991, 0.8849], ["Hf", 0.3654, 0.7714, 0.7028], ["O", 0.006, 0.1675, 0.8821], ["O", 0.2617, 0.3582, 0.6365], ["Hf", 0.8664, 0.876, 0.8038], ["Hf", 0.8835, 0.315, 0.6971], ["O", 0.1138, 0.327, 0.7925], ["O", 0.4521, 0.7421, 0.9473], ["O", 0.8864, 0.1983, 0.6112], ["O", 0.2448, 0.6865, 0.6665], ["Hf", 0.9169, 0.3096, 0.8957], ["O", 0.2866, 0.293, 0.9113], ["N", 0.3662, 0.0937, 0.6558], ["O", 0.6463, 0.8303, 0.9193], ["O", 0.0406, 0.2838, 0.6722], ["O", 0.7104, 0.8024, 0.8074], ["O", 0.9314, 0.7522, 0.8415], ["Hf", 0.3785, 0.2644, 0.6646], ["O", 0.5113, 0.1323, 0.9533], ["O", 0.2286, 0.4985, 0.8084], ["O", 0.7412, 0.5608, 0.8114], ["O", 0.3266, 0.5977, 0.7275], ["O", 0.7393, 0.2072, 0.5306], ["Hf", 0.3596, 0.4185, 0.5747], ["O", 0.3821, 0.8925, 0.4919], ["O", 0.3992, 0.0862, 0.7573], ["O", 0.2196, 0.8956, 0.6891], ["O", 0.7599, 0.9682, 0.5457], ["Hf", 0.4779, 0.9739, 0.6493], ["Hf", 0.1289, 0.2612, 0.7267], ["Hf", 0.963, 0.5543, 0.6646], ["N", 0.7349, 0.2667, 0.6759], ["N", 0.3282, 0.7178, 0.8442], ["Hf", 0.0326, 0.1789, 0.816], ["O", 0.6556, 0.1717, 0.607], ["O", 0.8475, 0.0019, 0.625], ["O", 0.9371, 0.787, 0.5905], ["Hf", 0.1569, 0.9169, 0.7946], ["O", 0.4922, 0.6679, 0.6836], ["O", 0.6205, 0.632, 0.9834], ["O", 0.8386, 0.4467, 0.876]]}, "structure_after_r2scan": {"lattice_angstrom": [[12.272, 0.0, 0.0], [0.0, 12.272, 0.0], [0.0, 0.0, 32.042]], "sites_fractional": [["Ga", 0.9935, 0.9489, 0.4755], ["Ga", 0.2698, 0.2715, 0.4835], ["Ga", 0.9689, 0.4763, 0.4907], ["Ga", 0.3064, 0.7633, 0.4904], ["Ga", 0.4864, 0.9892, 0.463], ["Ga", 0.7794, 0.2652, 0.4763], ["Ga", 0.472, 0.4614, 0.4834], ["Ga", 0.7942, 0.7446, 0.4812], ["Sb", 0.1216, 0.3797, 0.4399], ["Sb", 0.3697, 0.1373, 0.4271], ["Sb", 0.1466, 0.862, 0.4288], ["Sb", 0.3819, 0.6184, 0.4364], ["Sb", 0.6266, 0.3717, 0.4339], ["Sb", 0.8846, 0.1129, 0.4334], ["Sb", 0.6441, 0.8667, 0.4334], ["Sb", 0.8891, 0.613, 0.4289], ["Ga", 0.0059, 0.2505, 0.3863], ["Ga", 0.2467, 0.0032, 0.3818], ["Ga", 0.0058, 0.7525, 0.3828], ["Ga", 0.2451, 0.501, 0.3869], ["Ga", 0.5034, 0.2523, 0.3821], ["Ga", 0.7518, 0.0007, 0.3833], ["Ga", 0.5062, 0.7479, 0.3858], ["Ga", 0.7486, 0.5018, 0.3838], ["Sb", 0.125, 0.125, 0.3351], ["Sb", 0.375, 0.375, 0.3351], ["Sb", 0.125, 0.625, 0.3351], ["Sb", 0.375, 0.875, 0.3351], ["Sb", 0.625, 0.125, 0.3351], ["Sb", 0.875, 0.375, 0.3351], ["Sb", 0.625, 0.625, 0.3351], ["Sb", 0.875, 0.875, 0.3351], ["Ga", 0.0, 0.0, 0.2873], ["Ga", 0.25, 0.25, 0.2873], ["Ga", 0.0, 0.5, 0.2873], ["Ga", 0.25, 0.75, 0.2873], ["Ga", 0.5, 0.0, 0.2873], ["Ga", 0.75, 0.25, 0.2873], ["Ga", 0.5, 0.5, 0.2873], ["Ga", 0.75, 0.75, 0.2873], ["Sb", 0.125, 0.375, 0.2394], ["Sb", 0.375, 0.125, 0.2394], ["Sb", 0.125, 0.875, 0.2394], ["Sb", 0.375, 0.625, 0.2394], ["Sb", 0.625, 0.375, 0.2394], ["Sb", 0.875, 0.125, 0.2394], ["Sb", 0.625, 0.875, 0.2394], ["Sb", 0.875, 0.625, 0.2394], ["Ga", 0.0, 0.25, 0.1915], ["Ga", 0.25, 0.0, 0.1915], ["Ga", 0.0, 0.75, 0.1915], ["Ga", 0.25, 0.5, 0.1915], ["Ga", 0.5, 0.25, 0.1915], ["Ga", 0.75, 0.0, 0.1915], ["Ga", 0.5, 0.75, 0.1915], ["Ga", 0.75, 0.5, 0.1915], ["Sb", 0.125, 0.125, 0.1436], ["Sb", 0.375, 0.375, 0.1436], ["Sb", 0.125, 0.625, 0.1436], ["Sb", 0.375, 0.875, 0.1436], ["Sb", 0.625, 0.125, 0.1436], ["Sb", 0.875, 0.375, 0.1436], ["Sb", 0.625, 0.625, 0.1436], ["Sb", 0.875, 0.875, 0.1436], ["Ga", 0.0068, 0.9937, 0.0932], ["Ga", 0.2501, 0.2507, 0.0963], ["Ga", 0.9879, 0.5062, 0.0953], ["Ga", 0.2465, 0.7584, 0.0944], ["Ga", 0.4906, 0.0056, 0.0958], ["Ga", 0.7569, 0.2486, 0.0947], ["Ga", 0.5028, 0.4925, 0.0952], ["Ga", 0.7444, 0.7563, 0.0942], ["Sb", 0.113, 0.369, 0.0516], ["Sb", 0.3638, 0.1227, 0.0457], ["Sb", 0.1318, 0.878, 0.0381], ["Sb", 0.3678, 0.6216, 0.0504], ["Sb", 0.6262, 0.3625, 0.0452], ["Sb", 0.8818, 0.117, 0.0443], ["Sb", 0.6069, 0.8778, 0.047], ["Sb", 0.8804, 0.643, 0.0436], ["Ga", 0.0347, 0.2195, 0.9987], ["Ga", 0.2458, 0.0187, 0.9847], ["Ga", 0.0202, 0.7414, 0.9868], ["Ga", 0.2044, 0.5274, 0.011], ["Ga", 0.497, 0.2287, 0.9967], ["Ga", 0.7682, 0.9635, 0.0047], ["Ga", 0.5029, 0.727, 0.0014], ["Ga", 0.7077, 0.5451, 0.0144], ["O", 0.3458, 0.2967, 0.7998], ["O", 0.4997, 0.511, 0.5399], ["Hf", 0.7429, 0.1102, 0.6538], ["O", 0.5345, 0.2648, 0.6815], ["Hf", 0.4521, 0.0545, 0.9063], ["Hf", 0.1084, 0.3561, 0.6046], ["O", 0.294, 0.9914, 0.5651], ["Hf", 0.6324, 0.8856, 0.8557], ["Hf", 0.2817, 0.0546, 0.7052], ["O", 0.8136, 0.6186, 0.6836], ["O", 0.3759, 0.7572, 0.5466], ["O", 0.148, 0.1381, 0.9684], ["N", 0.3162, 0.9662, 0.9362], ["O", 0.6075, 0.486, 0.6683], ["Hf", 0.4295, 0.5907, 0.8561], ["Hf", 0.8705, 0.6088, 0.8537], ["Hf", 0.6046, 0.6817, 0.7912], ["O", 0.7887, 0.2367, 0.9063], ["O", 0.6105, 0.0439, 0.8821], ["O", 0.1125, 0.1023, 0.6938], ["N", 0.4709, 0.7485, 0.7622], ["Hf", 0.4266, 0.9177, 0.5531], ["Hf", 0.084, 0.4977, 0.7702], ["Hf", 0.0383, 0.7274, 0.543], ["Hf", 0.4878, 0.5381, 0.7219], ["Hf", 0.8652, 0.8143, 0.7019], ["Hf", 0.9018, 0.9388, 0.5709], ["Hf", 0.6491, 0.5616, 0.5571], ["Hf", 0.1006, 0.8427, 0.6503], ["O", 0.9341, 0.5213, 0.7987], ["Hf", 0.2458, 0.3733, 0.8448], ["Hf", 0.1415, 0.2272, 0.9131], ["O", 0.6424, 0.653, 0.6046], ["O", 0.9348, 0.0536, 0.8012], ["O", 0.393, 0.4394, 0.686], ["Hf", 0.7887, 0.394, 0.8121], ["O", 0.0176, 0.8878, 0.7654], ["Hf", 0.4904, 0.376, 0.8066], ["O", 0.1127, 0.8999, 0.8503], ["O", 0.2796, 0.5223, 0.8836], ["O", 0.9828, 0.9345, 0.6828], ["O", 0.6173, 0.0301, 0.6829], ["O", 0.0213, 0.0047, 0.5303], ["O", 0.9842, 0.3804, 0.5672], ["O", 0.3371, 0.5588, 0.6079], ["Hf", 0.5466, 0.024, 0.7462], ["O", 0.102, 0.3899, 0.8867], ["Hf", 0.3084, 0.7213, 0.6027], ["Hf", 0.283, 0.6511, 0.7825], ["O", 0.8607, 0.7276, 0.7551], ["Hf", 0.6513, 0.082, 0.5525], ["Hf", 0.9746, 0.0423, 0.7367], ["O", 0.4612, 0.3568, 0.9728], ["O", 0.432, 0.9336, 0.708], ["Hf", 0.0625, 0.7745, 0.8826], ["O", 0.807, 0.8256, 0.9871], ["O", 0.8289, 0.9445, 0.7415], ["Hf", 0.7604, 0.0802, 0.8957], ["O", 0.5492, 0.9486, 0.8014], ["N", 0.8009, 0.9386, 0.864], ["O", 0.105, 0.5093, 0.637], ["Hf", 0.3877, 0.4227, 0.9278], ["O", 0.1997, 0.7179, 0.9132], ["Hf", 0.8206, 0.8388, 0.9262], ["O", 0.1266, 0.6507, 0.7677], ["O", 0.72, 0.8074, 0.6761], ["O", 0.2595, 0.4813, 0.9603], ["Hf", 0.34, 0.8172, 0.91], ["O", 0.1493, 0.7637, 0.595], ["O", 0.99, 0.5839, 0.5298], ["O", 0.7086, 0.4192, 0.5832], ["Hf", 0.409, 0.8466, 0.8105], ["O", 0.4225, 0.4072, 0.862], ["O", 0.7769, 0.6734, 0.9021], ["O", 0.0659, 0.9783, 0.609], ["O", 0.1166, 0.1853, 0.6014], ["O", 0.467, 0.3305, 0.6069], ["O", 0.6433, 0.3299, 0.8166], ["N", 0.4731, 0.5448, 0.7963], ["N", 0.7895, 0.3867, 0.7471], ["Hf", 0.6541, 0.661, 0.6658], ["Hf", 0.1574, 0.0722, 0.5585], ["O", 0.5266, 0.3876, 0.7458], ["Hf", 0.84, 0.3187, 0.5693], ["O", 0.3774, 0.3609, 0.509], ["O", 0.4551, 0.8983, 0.8751], ["O", 0.6509, 0.6055, 0.7353], ["Hf", 0.6102, 0.6765, 0.9167], ["O", 0.8863, 0.1339, 0.6896], ["Hf", 0.3094, 0.1324, 0.8095], ["O", 0.3057, 0.9706, 0.82], ["O", 0.5249, 0.0398, 0.5165], ["O", 0.9215, 0.8251, 0.5052], ["O", 0.4027, 0.1417, 0.8603], ["O", 0.1681, 0.7484, 0.5105], ["O", 0.857, 0.3763, 0.5043], ["O", 0.6362, 0.1505, 0.7578], ["Hf", 0.149, 0.5508, 0.9179], ["O", 0.9039, 0.2887, 0.8288], ["O", 0.0102, 0.2947, 0.9485], ["O", 0.5508, 0.9842, 0.5907], ["O", 0.967, 0.5008, 0.7187], ["O", 0.9981, 0.7256, 0.6717], ["N", 0.9844, 0.8072, 0.9349], ["O", 0.7874, 0.0063, 0.9477], ["O", 0.1875, 0.2051, 0.8481], ["Hf", 0.8201, 0.5695, 0.7465], ["O", 0.9816, 0.2185, 0.7487], ["O", 0.2736, 0.8191, 0.7641], ["N", 0.1559, 0.0859, 0.7745], ["N", 0.5584, 0.7097, 0.8545], ["O", 0.0983, 0.6052, 0.9777], ["Hf", 0.6489, 0.2913, 0.7307], ["N", 0.3994, 0.841, 0.6288], ["O", 0.2045, 0.1726, 0.5171], ["O", 0.5005, 0.5486, 0.9127], ["O", 0.7213, 0.6529, 0.5173], ["O", 0.2088, 0.3954, 0.5587], ["O", 0.1685, 0.4354, 0.718], ["Hf", 0.6197, 0.3488, 0.6354], ["Hf", 0.0036, 0.1102, 0.6423], ["Hf", 0.2553, 0.5186, 0.6705], ["O", 0.882, 0.4264, 0.6453], ["O", 0.2832, 0.2286, 0.7115], ["O", 0.0228, 0.6058, 0.8822], ["Hf", 0.3668, 0.7786, 0.7007], ["O", 0.007, 0.1742, 0.8799], ["O", 0.2641, 0.3642, 0.6337], ["Hf", 0.8671, 0.8835, 0.8025], ["Hf", 0.8857, 0.3202, 0.6951], ["O", 0.1154, 0.3328, 0.7899], ["O", 0.4521, 0.748, 0.9461], ["O", 0.8914, 0.2058, 0.6093], ["O", 0.2457, 0.694, 0.6642], ["Hf", 0.9186, 0.3164, 0.8937], ["O", 0.2866, 0.3005, 0.9087], ["N", 0.3665, 0.0999, 0.6539], ["O", 0.6469, 0.835, 0.9179], ["O", 0.0443, 0.2894, 0.67], ["O", 0.7119, 0.8093, 0.8058], ["O", 0.9323, 0.7597, 0.8397], ["Hf", 0.3811, 0.2705, 0.6625], ["O", 0.5131, 0.1343, 0.9536], ["O", 0.2291, 0.5039, 0.8063], ["O", 0.7425, 0.5669, 0.809], ["O", 0.3299, 0.6052, 0.7245], ["O", 0.7441, 0.2116, 0.5298], ["Hf", 0.3609, 0.423, 0.5733], ["O", 0.3892, 0.8939, 0.4898], ["O", 0.4006, 0.0919, 0.7558], ["O", 0.2203, 0.9021, 0.6875], ["O", 0.7608, 0.9726, 0.543], ["Hf", 0.4789, 0.9803, 0.6474], ["Hf", 0.1319, 0.2683, 0.7249], ["Hf", 0.9618, 0.5597, 0.6613], ["N", 0.7359, 0.2724, 0.6752], ["N", 0.3286, 0.7223, 0.8421], ["Hf", 0.0329, 0.1855, 0.8139], ["O", 0.6589, 0.1779, 0.6059], ["O", 0.8474, 0.0092, 0.6232], ["O", 0.936, 0.793, 0.5883], ["Hf", 0.1588, 0.9208, 0.7924], ["O", 0.4942, 0.6771, 0.6812], ["O", 0.6217, 0.6355, 0.9819], ["O", 0.8405, 0.4538, 0.8738]]}, "definitions": "The barrier for holes is the channel's valence edge less the insulator's, and that for electrons is the insulator's conduction edge less the channel's. By our own rule, the glass's valence edge passes over one filled level for every 20 anions, which in oxides usually puts it 0.2 to 0.7 eV under the highest, and with nitrogen can put it further. Its conduction edge passes over up to as many empty levels that are spread over fewer than ten atoms.", "run_times": ["r²SCAN and HSE06 on the channel's crystal in our DFT code (8 atoms): 64 s on 16 vCPUs (AMD EPYC).", "melt, quench and vibrations of the glass with PET-MAD, 6 runs (99 atoms): 1,754 to 2,446 s each on 4 vCPUs (AMD EPYC).", "r²SCAN relaxation of the glass in our DFT code, 6 runs (99 atoms): 129 to 827 s each on 16 vCPUs (AMD EPYC, Intel Xeon).", "levels of the glass in our DFT code, once with HSE06 and twice with dielectric-dependent PBE0, 6 runs (99 atoms): 423 to 873 s each on 16 vCPUs (AMD EPYC, Intel Xeon).", "melt and quench of the insulator on the channel with PET-MAD, 10 runs (253 atoms): 480 to 1,538 s each on 16 vCPUs (AMD EPYC, Intel Xeon).", "r²SCAN relaxation of the stack in our DFT code, 10 runs (253 atoms): 360 to 1,052 s each on 16 vCPUs (AMD EPYC, Intel Xeon)."]}